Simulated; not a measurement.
{"material": "NiAl(110) on TiSi-ended Ti₅Si₃(10−11) (Mn₅Si₃ structure)", "family": "metal films on silicides and a germanide", "design": {"metal": "NiAl(110)", "substrate": "Ti5Si3(10-11):TiSi"}, "interface": "NiAl(110) on TiSi-ended Ti₅Si₃(10−11) (Mn₅Si₃ structure)", "metal_structure": "caesium chloride", "model": "A clean film on a clean face, at 0 K. It is strained to a common cell with at least six of its atoms to a layer, and never to a smaller one or a multiple of that, even where the two lattices match, so it usually meets the face at many different sites. The work of adhesion is the work to part them, or twice the metal's surface energy if that is less. The contact angle follows from it by the Young–Dupré equation.", "method": "r²SCAN+rVV10 with PAW at 450 eV, in the DFT code. The learned potential PET-MAD searched for the face's reconstruction and the film's placing, and DFT relaxed the lowest that it found, with the ceramic's lower half held and the film's outer layers rigid. There is no dipole correction. Each material's crystal and surface energy, and an insulator's band edges, were calculated once beforehand, and aren't among this design's timed runs.", "check_against_measurements": {"summary": "No measurement of wetting was found for these crystals, so the values are unchecked. On insulating oxides and halides, the same method's changes were 0.73 J/m² off, against 0.84 for predicting none.", "properties": {}}, "known_limit": "The work to part is the strained film's, while the metal's surface energy is the unstrained one. The contact angle, the cap on the work of adhesion and any interface energy therefore mix the two, and may be biased where the strain changes the film's area by over 5%, as it does in this cell. The size of that bias wasn't calculated.", "warnings": ["This face's ending names its highest atoms, or an ionic crystal's highest cation, which needn't make up its whole outer plane.", "To fit the cell, the film is strained by over 7% in one direction, far more than a thick film would hold. The work to part is that strained film's, while the metal's surface energy, which sets the contact angle and caps the work of adhesion, is the unstrained one.", "The film is perfectly ordered, and none of its elements is let gather at a face. Its contact angle is only formal."], "work_of_adhesion_J_per_m2": 2.87, "work_to_part_J_per_m2": 2.87, "work_to_part_before_sides_relax_J_per_m2": 3.52, "work_to_part_by_PET_MAD_J_per_m2": 2.42, "given_back_as_sides_relax_J_per_m2": {"film": 0.36, "ceramic": 0.28}, "contact_angle_degrees": 64, "metal_surface_energy_J_per_m2": 2.0, "ceramic_surface_energy_mean_of_both_faces_J_per_m2": 2.6, "first_layer_above_highest_ceramic_atom_angstrom": 1.7, "first_layer_to_nearest_ceramic_atom": {"Al–Ti": {"least_angstrom": 2.45, "mean_angstrom": 2.8, "film_atoms": 10, "film_atoms_near_the_least": 5, "near_means_within_angstrom": 0.35}, "Al–Si": {"least_angstrom": 2.37, "mean_angstrom": 2.88, "film_atoms": 10, "film_atoms_near_the_least": 5, "near_means_within_angstrom": 0.35}, "Ni–Ti": {"least_angstrom": 2.39, "mean_angstrom": 2.69, "film_atoms": 10, "film_atoms_near_the_least": 6, "near_means_within_angstrom": 0.35}, "Ni–Si": {"least_angstrom": 2.27, "mean_angstrom": 2.65, "film_atoms": 10, "film_atoms_near_the_least": 8, "near_means_within_angstrom": 0.35}}, "in_the_top_angstrom_of_a_cell_of_the_bare_face": "3 Ti and 3 Si", "area_angstrom2": 122.1, "film_principal_strains": [0.0769, -0.0182], "angle_as_laid_between_film_shortest_in_plane_bond_and_face_shortest_repeat_degrees": 50.8, "k_mesh": [3, 2, 1], "crystals": ["Ti₅Si₃ is indexed in P63/mcm, with a = 7.432 Å, c = 5.100 Å, as DFT relaxed it. It started from the Crystallography Open Database's entry 1541130, which PET-MAD relaxed first.", "NiAl is indexed in Pm-3m, with a = 2.857 Å, as DFT relaxed it. It started from the Crystallography Open Database's entry 9008802, which PET-MAD relaxed first."], "structure_relaxed_by_PET_MAD": {"cell_angstrom": [[-5.95, 6.771, 0.0], [-12.077, -6.771, 0.0], [0.0, 0.0, 29.746]], "elements": ["Ti", "Ti", "Ti", "Ti", "Si", "Si", "Ti", "Ti", "Ti", "Ti", "Si", "Si", "Ti", "Ti", "Si", "Si", "Ti", "Ti", "Ti", "Ti", "Si", "Si", "Ti", "Ti", "Ti", "Ti", "Si", "Si", "Ti", "Ti", "Si", "Si", "Ti", "Ti", "Ti", "Ti", "Si", "Si", "Ti", "Ti", "Ti", "Ti", "Si", "Si", "Ti", "Ti", "Si", "Si", "Ti", "Ti", "Ti", "Ti", "Si", "Si", "Ti", "Ti", "Ti", "Ti", "Si", "Si", "Ti", "Ti", "Si", "Si", "Ti", "Ti", "Ti", "Ti", "Si", "Si", "Ti", "Ti", "Ti", "Ti", "Si", "Si", "Ti", "Ti", "Si", "Si", "Ti", "Ti", "Ti", "Ti", "Si", "Si", "Ti", "Ti", "Ti", "Ti", "Si", "Si", "Ti", "Ti", "Si", "Si", "Al", "Al", "Al", "Al", "Al", "Al", "Al", "Al", "Al", "Al", "Ni", "Ni", "Ni", "Ni", "Ni", "Ni", "Ni", "Ni", "Ni", "Ni", "Al", "Al", "Al", "Al", "Al", "Al", "Al", "Al", "Al", "Al", "Ni", "Ni", "Ni", "Ni", "Ni", "Ni", "Ni", "Ni", "Ni", "Ni", "Al", "Al", "Al", "Al", "Al", "Al", "Al", "Al", "Al", "Al", "Ni", "Ni", "Ni", "Ni", "Ni", "Ni", "Ni", "Ni", "Ni", "Ni", "Al", "Al", "Al", "Al", "Al", "Al", "Al", "Al", "Al", "Al", "Ni", "Ni", "Ni", "Ni", "Ni", "Ni", "Ni", "Ni", "Ni", "Ni"], "positions_angstrom": [[-3.651, 2.605, 5.5], [-12.665, 2.605, 5.5], [-10.896, -4.0, 5.7], [-7.832, 2.77, 5.7], [-3.85, 0.12, 5.846], [-12.864, 0.12, 5.846], [-1.268, 0.476, 5.846], [-10.282, 0.476, 5.846], [-5.739, 4.661, 6.399], [-8.802, -2.11, 6.399], [-7.718, 0.254, 6.165], [-16.731, 0.254, 6.165], [-14.76, -1.541, 6.44], [-5.746, -1.541, 6.44], [-13.372, -3.731, 6.533], [-10.308, 3.04, 6.533], [-5.732, 1.572, 7.215], [-14.746, 1.572, 7.215], [-11.75, -1.807, 7.283], [-8.686, 4.964, 7.283], [-4.104, 3.46, 7.873], [-7.168, -3.311, 7.873], [-2.686, 1.252, 7.895], [-11.7, 1.252, 7.895], [-11.771, -4.865, 8.243], [-8.707, 1.906, 8.243], [-9.792, -0.498, 8.226], [-6.728, 6.273, 8.226], [-16.212, -0.82, 8.548], [-7.198, -0.82, 8.548], [-13.636, -0.396, 8.6], [-4.622, -0.396, 8.6], [-6.443, 3.924, 9.23], [-9.506, -2.847, 9.23], [-13.966, -2.857, 9.218], [-10.902, 3.914, 9.218], [-6.73, 1.439, 9.786], [-9.794, -5.332, 9.786], [-4.148, 1.856, 9.914], [-13.162, 1.856, 9.914], [-11.693, -0.834, 10.229], [-2.68, -0.834, 10.229], [-1.565, 1.589, 10.231], [-10.578, 1.589, 10.231], [-17.672, -0.161, 10.554], [-8.658, -0.161, 10.554], [-4.212, 4.385, 10.652], [-7.276, -2.386, 10.652], [-11.694, -3.871, 11.256], [-8.641, 2.918, 11.24], [-14.644, -0.521, 11.224], [-5.636, -0.516, 11.232], [-10.059, -1.99, 11.839], [-7.021, 4.802, 11.885], [-5.656, 2.559, 11.866], [-8.67, -4.231, 11.898], [-14.604, -3.531, 12.196], [-11.562, 3.222, 12.235], [-3.706, 0.824, 12.243], [-12.699, 0.775, 12.241], [-1.098, 0.571, 12.546], [-10.109, 0.525, 12.596], [-7.546, 0.954, 12.673], [-10.573, -5.835, 12.683], [-12.39, -1.544, 13.344], [-3.41, -1.474, 13.335], [-4.762, 5.271, 13.19], [-7.83, -1.542, 13.233], [-12.728, -4.019, 13.897], [-9.61, 2.816, 13.884], [-6.997, 3.168, 14.033], [-10.146, -3.597, 13.91], [-5.598, 0.545, 14.254], [-14.534, 0.41, 14.31], [-4.402, 2.953, 14.044], [-7.516, -3.882, 14.211], [-2.619, 1.096, 14.569], [-11.543, 1.106, 14.537], [-10.177, -1.137, 14.667], [-7.037, 5.745, 14.504], [-14.657, -2.427, 15.18], [-5.622, -2.439, 15.205], [-8.543, 0.739, 15.251], [-11.578, -5.958, 15.475], [-12.832, -0.76, 16.08], [-4.104, -0.481, 16.02], [-11.562, -3.092, 16.041], [-8.488, 4.222, 15.965], [-5.437, 4.692, 16.078], [-8.456, -2.234, 16.154], [-6.773, 2.13, 16.462], [-9.39, -4.629, 16.116], [-4.196, 2.227, 16.374], [-12.778, 1.812, 16.462], [-13.723, -4.401, 16.474], [-10.257, 2.422, 16.326], [-19.584, -0.846, 18.065], [-15.957, -2.715, 18.273], [-18.315, 1.736, 18.316], [-20.848, -3.686, 18.358], [-23.292, 0.979, 18.359], [-25.854, -3.974, 18.493], [-22.196, -6.244, 18.128], [-24.468, -1.574, 18.109], [-27.036, -6.849, 17.629], [-29.269, -2.02, 18.414], [-20.835, 1.48, 18.368], [-17.23, -0.552, 18.269], [-13.528, -2.43, 17.873], [-21.975, -1.301, 18.187], [-18.422, -3.184, 18.227], [-26.939, -1.696, 18.464], [-23.379, -3.86, 18.328], [-19.756, -6.094, 18.169], [-28.182, -4.289, 18.243], [-24.644, -6.613, 18.348], [-21.447, 0.107, 20.248], [-17.85, -1.862, 20.246], [-20.215, 2.94, 20.198], [-22.672, -2.523, 20.252], [-19.082, -4.6, 20.232], [-27.534, -3.166, 20.331], [-23.948, -5.203, 20.255], [-26.276, -0.418, 20.3], [-16.631, 0.88, 20.219], [-25.17, -7.99, 20.245], [-19.058, 0.479, 20.223], [-15.458, -1.395, 20.194], [-29.911, -3.574, 20.266], [-20.248, -2.203, 20.221], [-16.659, -4.246, 20.194], [-25.084, -2.76, 20.323], [-21.521, -4.916, 20.261], [-23.871, -0.247, 20.24], [-26.348, -5.641, 20.187], [-22.767, -7.475, 20.285], [-19.67, -0.824, 22.225], [-16.082, -2.855, 22.225], [-18.444, 1.884, 22.225], [-20.896, -3.532, 22.225], [-23.258, 1.208, 22.225], [-25.709, -4.209, 22.225], [-22.121, -6.24, 22.225], [-24.483, -1.501, 22.225], [-26.934, -6.918, 22.225], [-29.296, -2.178, 22.225], [-20.851, 1.546, 22.225], [-17.263, -0.485, 22.225], [-13.676, -2.516, 22.225], [-22.077, -1.162, 22.225], [-18.489, -3.194, 22.225], [-26.89, -1.839, 22.225], [-23.302, -3.871, 22.225], [-19.714, -5.902, 22.225], [-28.115, -4.548, 22.225], [-24.528, -6.579, 22.225], [-21.464, 0.192, 24.246], [-17.876, -1.839, 24.246], [-20.238, 2.9, 24.246], [-22.689, -2.516, 24.246], [-19.102, -4.548, 24.246], [-27.502, -3.194, 24.246], [-23.915, -5.225, 24.246], [-26.277, -0.485, 24.246], [-16.651, 0.869, 24.246], [-25.14, -7.933, 24.246], [-19.057, 0.53, 24.246], [-15.47, -1.501, 24.246], [-29.909, -3.532, 24.246], [-20.283, -2.178, 24.246], [-16.695, -4.209, 24.246], [-25.096, -2.855, 24.246], [-21.508, -4.886, 24.246], [-23.87, -0.147, 24.246], [-26.321, -5.563, 24.246], [-22.734, -7.595, 24.246]]}, "structure_relaxed_by_DFT": {"cell_angstrom": [[-5.95, 6.771, 0.0], [-12.077, -6.771, 0.0], [0.0, 0.0, 29.746]], "elements": ["Ti", "Ti", "Ti", "Ti", "Si", "Si", "Ti", "Ti", "Ti", "Ti", "Si", "Si", "Ti", "Ti", "Si", "Si", "Ti", "Ti", "Ti", "Ti", "Si", "Si", "Ti", "Ti", "Ti", "Ti", "Si", "Si", "Ti", "Ti", "Si", "Si", "Ti", "Ti", "Ti", "Ti", "Si", "Si", "Ti", "Ti", "Ti", "Ti", "Si", "Si", "Ti", "Ti", "Si", "Si", "Ti", "Ti", "Ti", "Ti", "Si", "Si", "Ti", "Ti", "Ti", "Ti", "Si", "Si", "Ti", "Ti", "Si", "Si", "Ti", "Ti", "Ti", "Ti", "Si", "Si", "Ti", "Ti", "Ti", "Ti", "Si", "Si", "Ti", "Ti", "Si", "Si", "Ti", "Ti", "Ti", "Ti", "Si", "Si", "Ti", "Ti", "Ti", "Ti", "Si", "Si", "Ti", "Ti", "Si", "Si", "Al", "Al", "Al", "Al", "Al", "Al", "Al", "Al", "Al", "Al", "Ni", "Ni", "Ni", "Ni", "Ni", "Ni", "Ni", "Ni", "Ni", "Ni", "Al", "Al", "Al", "Al", "Al", "Al", "Al", "Al", "Al", "Al", "Ni", "Ni", "Ni", "Ni", "Ni", "Ni", "Ni", "Ni", "Ni", "Ni", "Al", "Al", "Al", "Al", "Al", "Al", "Al", "Al", "Al", "Al", "Ni", "Ni", "Ni", "Ni", "Ni", "Ni", "Ni", "Ni", "Ni", "Ni", "Al", "Al", "Al", "Al", "Al", "Al", "Al", "Al", "Al", "Al", "Ni", "Ni", "Ni", "Ni", "Ni", "Ni", "Ni", "Ni", "Ni", "Ni"], "positions_angstrom": [[-3.651, 2.605, 5.5], [-12.665, 2.605, 5.5], [-10.896, -4.0, 5.7], [-7.832, 2.77, 5.7], [-3.85, 0.12, 5.846], [-12.864, 0.12, 5.846], [-1.268, 0.476, 5.846], [-10.282, 0.476, 5.846], [-5.739, 4.661, 6.399], [-8.802, -2.11, 6.399], [-7.718, 0.254, 6.165], [-16.731, 0.254, 6.165], [-14.76, -1.541, 6.44], [-5.746, -1.541, 6.44], [-13.372, -3.731, 6.533], [-10.308, 3.04, 6.533], [-5.732, 1.572, 7.215], [-14.746, 1.572, 7.215], [-11.75, -1.807, 7.283], [-8.686, 4.964, 7.283], [-4.104, 3.46, 7.873], [-7.168, -3.311, 7.873], [-2.686, 1.252, 7.895], [-11.7, 1.252, 7.895], [-11.771, -4.865, 8.243], [-8.707, 1.906, 8.243], [-9.792, -0.498, 8.226], [-6.728, 6.273, 8.226], [-16.212, -0.82, 8.548], [-7.198, -0.82, 8.548], [-13.636, -0.396, 8.6], [-4.622, -0.396, 8.6], [-6.443, 3.924, 9.23], [-9.506, -2.847, 9.23], [-13.966, -2.857, 9.218], [-10.902, 3.914, 9.218], [-6.73, 1.439, 9.786], [-9.794, -5.332, 9.786], [-4.148, 1.856, 9.914], [-13.162, 1.856, 9.914], [-11.693, -0.834, 10.229], [-2.68, -0.834, 10.229], [-1.565, 1.589, 10.231], [-10.578, 1.589, 10.231], [-17.672, -0.161, 10.554], [-8.658, -0.161, 10.554], [-4.212, 4.385, 10.652], [-7.276, -2.386, 10.652], [-11.682, -3.875, 11.236], [-8.623, 2.902, 11.227], [-14.639, -0.525, 11.196], [-5.64, -0.513, 11.22], [-10.062, -1.994, 11.845], [-7.039, 4.805, 11.901], [-5.658, 2.558, 11.857], [-8.667, -4.23, 11.894], [-14.606, -3.556, 12.186], [-11.568, 3.209, 12.222], [-3.722, 0.828, 12.264], [-12.707, 0.768, 12.249], [-1.101, 0.569, 12.536], [-10.107, 0.518, 12.586], [-7.544, 0.939, 12.677], [-10.567, -5.843, 12.662], [-12.381, -1.547, 13.344], [-3.414, -1.467, 13.359], [-4.748, 5.248, 13.15], [-7.807, -1.563, 13.204], [-12.732, -4.025, 13.899], [-9.612, 2.818, 13.874], [-6.982, 3.146, 14.036], [-10.137, -3.611, 13.903], [-5.61, 0.536, 14.246], [-14.539, 0.395, 14.293], [-4.384, 2.923, 14.016], [-7.514, -3.909, 14.222], [-2.602, 1.048, 14.583], [-11.534, 1.088, 14.529], [-10.158, -1.142, 14.649], [-7.023, 5.719, 14.475], [-14.655, -2.446, 15.14], [-5.633, -2.473, 15.192], [-8.522, 0.76, 15.237], [-11.565, -5.991, 15.469], [-12.837, -0.796, 16.023], [-4.17, -0.491, 16.012], [-11.516, -3.087, 16.003], [-8.5, 4.243, 15.94], [-5.378, 4.697, 16.027], [-8.435, -2.265, 16.131], [-6.777, 2.147, 16.467], [-9.365, -4.669, 16.092], [-4.188, 2.22, 16.356], [-12.767, 1.79, 16.477], [-13.679, -4.394, 16.434], [-10.237, 2.414, 16.298], [-19.53, -0.863, 18.017], [-15.907, -2.706, 18.209], [-18.276, 1.72, 18.261], [-20.802, -3.698, 18.294], [-23.31, 1.002, 18.3], [-25.832, -3.938, 18.464], [-22.211, -6.253, 18.052], [-24.454, -1.531, 18.0], [-27.002, -6.881, 17.604], [-29.233, -2.068, 18.389], [-20.791, 1.418, 18.283], [-17.188, -0.551, 18.224], [-13.479, -2.484, 17.854], [-21.933, -1.262, 18.145], [-18.355, -3.161, 18.184], [-26.917, -1.669, 18.404], [-23.339, -3.766, 18.256], [-19.782, -6.097, 18.151], [-28.147, -4.312, 18.198], [-24.618, -6.736, 18.279], [-21.433, 0.122, 20.187], [-17.825, -1.858, 20.181], [-20.198, 2.914, 20.121], [-22.639, -2.514, 20.185], [-19.062, -4.598, 20.162], [-27.517, -3.16, 20.268], [-23.936, -5.195, 20.135], [-26.262, -0.411, 20.245], [-16.596, 0.872, 20.157], [-25.148, -8.029, 20.183], [-19.032, 0.472, 20.164], [-15.444, -1.409, 20.142], [-29.892, -3.6, 20.197], [-20.224, -2.182, 20.139], [-16.643, -4.215, 20.11], [-25.056, -2.71, 20.238], [-21.502, -4.931, 20.194], [-23.852, -0.264, 20.163], [-26.308, -5.732, 20.053], [-22.756, -7.454, 20.222], [-19.65, -0.824, 22.142], [-16.062, -2.856, 22.142], [-18.424, 1.884, 22.142], [-20.875, -3.532, 22.142], [-23.237, 1.207, 22.142], [-25.688, -4.21, 22.142], [-22.101, -6.241, 22.142], [-24.463, -1.501, 22.142], [-26.914, -6.918, 22.142], [-29.276, -2.178, 22.142], [-20.831, 1.546, 22.142], [-17.243, -0.486, 22.142], [-13.656, -2.517, 22.142], [-22.056, -1.163, 22.142], [-18.469, -3.194, 22.142], [-26.87, -1.84, 22.142], [-23.282, -3.871, 22.142], [-19.694, -5.902, 22.142], [-28.095, -4.548, 22.142], [-24.507, -6.579, 22.142], [-21.444, 0.192, 24.162], [-17.856, -1.84, 24.162], [-20.218, 2.9, 24.162], [-22.669, -2.517, 24.162], [-19.082, -4.548, 24.162], [-27.482, -3.194, 24.162], [-23.895, -5.225, 24.162], [-26.257, -0.486, 24.162], [-16.63, 0.868, 24.162], [-25.12, -7.934, 24.162], [-19.037, 0.53, 24.162], [-15.449, -1.501, 24.162], [-29.889, -3.532, 24.162], [-20.262, -2.178, 24.162], [-16.675, -4.21, 24.162], [-25.076, -2.856, 24.162], [-21.488, -4.887, 24.162], [-23.85, -0.147, 24.162], [-26.301, -5.564, 24.162], [-22.714, -7.595, 24.162]]}, "run_times": ["search of a film's placings with PET-MAD (176 atoms): 312 s on 16 vCPUs (AMD EPYC).", "r²SCAN+rVV10 relaxation of a slab, 5 runs (80 to 176 atoms): 87 to 708 s each on 16 vCPUs (AMD EPYC, Intel Xeon)."]}